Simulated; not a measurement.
{"formula": "Cs2Li3GaO4", "space_group": "Ibam", "property": "surface energy and band edges", "of": {"face": "(0 0 1)", "termination": "half a plane of Cs, with 2 O at 2.09 Å beneath it as cut"}, "method": {"name": "r²SCAN on a slab, with HSE06 for the band edges that are marked so", "program": "dft", "known_error": "In our tests on ten faces, ionisation energies were on average 0.4 eV off in HSE06 and 0.8 in r²SCAN, and up to 1.1 and 1.7 too low (MgO), and seven faces' affinities 0.3 and 0.4 eV off on average, and up to 0.9 and 1.2; the surface energy is untested."}, "notes": ["The cut leaves half of one plane on each side, and a face that ends in a whole plane can have very different values.", "The cut breaks 31.9 Cs–O (3.22 to 3.29 Å) bonds per nm², for the two new faces together.", "The slab is bare and stoichiometric. A learned potential (PET-OMat) chose its cut and starting positions, from which r²SCAN relaxed it, with its middle held. A reconstruction may have been missed.", "The remaining notes are on the crystal's structure and ground state.", "The gap in r²SCAN is typically 20 to 30% too narrow, by our tests."], "values": {"surface_energy_J_per_m2": 0.27, "ionisation_energy_eV": 2.33, "electron_affinity_eV": -2.3, "ionisation_energy_hse06_eV": 3.01, "electron_affinity_hse06_eV": -2.5, "tensile_surface_stress_averaged_over_directions_N_per_m": 0.8, "outer_atoms_move_out_from_slab_middle_A": {"Cs": -0.36}}, "structure": {"cell": {"a": 5.021, "b": 9.987, "c": 11.854}, "sites": [["Cs", "8j", 0.2394, 0.1276, 0], ["Li", "4a", 0, 0, 0.25], ["Li", "8g", 0, 0.2404, 0.25], ["Ga", "4b", 0.5, 0, 0.25], ["O", "16k", 0.2329, 0.3822, 0.1765]], "relaxed_in": "r²SCAN", "starting_structure": "a calculated one from the Materials Project", "slab": {"atoms": 60, "thickness_A": 17.8, "surface_cell": {"a": 5.02, "b": 9.99, "gamma": 90.0}}}, "ground_state": {"method": "r²SCAN", "program": "dft", "energy_above_hull_meV_per_atom": 0, "magnetic_order": "none"}, "notes_on_the_results": {"notes": ["The slab's lowest empty level lies 2.5 eV below the crystal's conduction band. It isn't counted as a state of the face, since it is bound by under 0.7 eV, if at all, and so probably spreads into the vacuum."]}, "run_times": {"this_property": ["The learned potential PET-OMat, first guess at the structure, which DFT may not use (20 atoms): 8 s on 4 vCPUs (Intel Xeon).", "The learned potential PET-OMat, screening and relaxations of candidate slabs, 4 runs: from 2.2 min (at most 128 atoms, 1 face) to 8.3 min (at most 128 atoms, 14 faces) on 16 vCPUs, summing to 17 min.", "r²SCAN relaxation in a fixed cell (40 atoms, 8 k-points, cell with vacuum, 4 steps): 40 s on 4 vCPUs (AMD EPYC 9R45).", "r²SCAN relaxation in a fixed cell (60 atoms, 8 k-points, cell with vacuum, 6 steps): 24 s on 16 vCPUs (AMD EPYC).", "r²SCAN single point, 4 runs: from 13 s (20 atoms, 40 k-points) to 51 s (20 atoms, 60 k-points) on 4 vCPUs, summing to 2.2 min.", "r²SCAN relaxation in a fixed cell, 4 runs (8 k-points, cell with vacuum): from 24 s (60 atoms, 2 steps) to 41 s (60 atoms, 3 steps) on 16 vCPUs (AMD EPYC), summing to 2.1 min.", "r²SCAN single point, 6 runs (cell with vacuum): from 8 s (40 atoms, 6 k-points) to 32 s (100 atoms, 8 k-points) on 16 vCPUs (AMD EPYC), summing to 1.9 min.", "r²SCAN single point, 2 runs: 12 s (20 atoms, 48 k-points) and 19 s (40 atoms, 6 k-points, cell with vacuum) on 4 vCPUs (AMD EPYC).", "r²SCAN single point with band energies, 3 runs (cell with vacuum): from 34 s (60 atoms, 12 k-points, bands at 18 k-points) to 79 s (100 atoms, 8 k-points, bands at 18 k-points) on 16 vCPUs (AMD EPYC), summing to 2.6 min.", "r²SCAN single point with band energies, 2 runs (20 atoms, bands at 1 k-point): 6 s (24 k-points) and 7 s (32 k-points) on 4 vCPUs (AMD EPYC).", "HSE06 single point with band energies (20 atoms, 24 k-points, bands at 1 k-point): 17 s on 16 vCPUs (AMD EPYC).", "HSE06 single point, 3 runs (6 k-points, cell with vacuum): from 33 s (40 atoms) to 72 s (60 atoms) on 16 vCPUs (AMD EPYC), summing to 2.5 min.", "Together these used 7.3 vCPU-hours.", "These runs were for 3 cuts of its faces together."]}}